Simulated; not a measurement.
{"formula": "Ba(AsF6)(BF4)", "space_group": "Pnma", "property": "elastic stiffness", "method": {"name": "r²SCAN, from the stresses under small strains with the atoms relaxed, at 0 K", "program": "dft", "known_error": "In our tests of r²SCAN on semiconductors and insulators without moments, the bulk modulus was typically 6% from the measured one (167 crystals), and the shear modulus 4%, mostly too high (57)."}, "notes": ["The remaining notes are on the crystal's structure and ground state.", "The gap of a halide in r²SCAN is typically 25 to 35% too narrow, by our tests."], "caution": "Some of these results are doubtful; see the notes after them.", "structure": {"cell": {"a": 10.519, "b": 6.346, "c": 11.949}, "sites": [["Ba", "4c", 0.2372, 0.25, 0.1105], ["B", "4c", 0.3602, 0.25, 0.4281], ["As", "4c", 0.4818, 0.25, 0.8009], ["F", "4c", 0.0773, 0.25, 0.815], ["F", "4c", 0.3245, 0.25, 0.3153], ["F", "4c", 0.3864, 0.25, 0.9202], ["F", "4c", 0.4927, 0.25, 0.4353], ["F", "8d", 0.0757, 0.0552, 0.6368], ["F", "8d", 0.115, 0.5555, 0.2427], ["F", "8d", 0.1888, 0.571, 0.9807]], "relaxed_in": "r²SCAN", "starting_structure": "a calculated one from the Materials Project"}, "values": {"bulk_modulus_GPa": null, "shear_modulus_GPa": null, "young_modulus_GPa": null, "poisson_ratio": null, "elastically_stable": null, "elastic_constants_GPa": null, "density_g_per_cm3": 3.44}, "ground_state": {"method": "r²SCAN", "program": "dft", "energy_above_hull_meV_per_atom": 0, "magnetic_order": "none"}, "notes_on_the_results": {"notes": ["A strain of about 1% moves atoms by up to 0.50 Å, too far for the stresses to be taken as linear in it, so there are no reliable elastic constants. The crystal is very soft along that motion, or unstable. Atoms of the site F4, counting that element's sites in the structure's order, move furthest, one of them roughly along c, under the strain ε₂ = −1%, ε₅ = +1.5% (x along a and y in the plane of a and b).", "A linear fit to the stresses all the same gives, in GPa, C₁₁ = 27.5, C₁₂ = 18.5, C₁₃ = 8.2, C₂₂ = 35.0, C₂₃ = 13.6, C₃₃ = 33.3, C₄₄ = 10.5, C₅₅ = 6.9, C₆₆ = 17.0 (atoms relaxed under strains of about 1%, x along a and y in the plane of a and b). Hill's mean of those gives a bulk modulus of 19.2 GPa and a shear modulus of 9.9 GPa. These numbers may be far off, and don't count as results."]}, "run_times": {"this_property": ["r²SCAN relaxation in a fixed cell for the elastic constants (52 atoms, 24 k-points, 8 steps): 5 s on one H100 GPU.", "r²SCAN relaxation in a fixed cell for the elastic constants, 5 runs (52 atoms, 24 k-points): from 2.2 min (7 steps) to 7.2 min (8 steps) on 4 vCPUs, summing to 18 min.", "Together these used 71 vCPU-minutes and 5 s of an H100."]}}